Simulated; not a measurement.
{"formula": "YNbO4", "space_group": "I4_1/a", "property": "surface energy and band edges", "of": {"face": "(1 1 2)", "termination": "O, with 2 O at 1.09 Å beneath it as cut"}, "method": {"name": "r²SCAN on a slab, with HSE06 for the band edges that are marked so", "program": "dft", "known_error": "In our tests on ten faces, ionisation energies were on average 0.4 eV off in HSE06 and 0.8 in r²SCAN, and up to 1.1 and 1.7 too low (MgO), and seven faces' affinities 0.3 and 0.4 eV off on average, and up to 0.9 and 1.2; the surface energy is untested."}, "notes": ["The band edges are the crystal's own, and leave out the face's states in the gap.", "The cut isn't flat, but goes round some atoms.", "The cut breaks 16.5 Y–O (2.34 to 2.37 Å) bonds per nm², for the two new faces together.", "The slab is bare and stoichiometric. A learned potential (PET-OMat) chose its cut and starting positions, from which r²SCAN relaxed it, with its middle held. A reconstruction may have been missed.", "The remaining notes are on the crystal's structure and ground state.", "A measured crystal that otherwise matches it is reported with a distortion to a lower symmetry, which the calculated one lacks.", "In a wide-gap oxide of Ti, V, Nb, Ta, Mo or W, the gap in r²SCAN is typically 0 to 15% below the measured edge of absorption, by our tests."], "values": {"surface_energy_J_per_m2": 1.19, "ionisation_energy_eV": 7.71, "electron_affinity_eV": 3.35, "ionisation_energy_hse06_eV": 8.45, "electron_affinity_hse06_eV": 2.99, "gap_at_face_eV": 4.05, "filled_surface_states_above_valence_top_eV": 0.31, "tensile_surface_stress_averaged_over_directions_N_per_m": 1.2, "outer_atoms_move_out_from_slab_middle_A": {"O": -0.08}}, "structure": {"origin_choice": 2, "cell": {"a": 5.198, "c": 10.983}, "sites": [["Y", "4a", 0, 0.25, 0.125], ["Nb", "4b", 0, 0.25, 0.625], ["O", "16f", 0.1774, 0, 0.2853]], "relaxed_in": "r²SCAN", "starting_structure": "a calculated one from the Materials Project", "slab": {"atoms": 72, "thickness_A": 18.3, "surface_cell": {"a": 6.61, "b": 7.35, "gamma": 90.0}}}, "ground_state": {"method": "r²SCAN", "program": "dft", "energy_above_hull_meV_per_atom": 0, "magnetic_order": "none"}, "run_times": {"this_property": ["The learned potential PET-OMat, first guess at the structure, which DFT may not use (12 atoms): 12 s on 4 vCPUs (AMD EPYC).", "The learned potential PET-OMat, screening and relaxations of candidate slabs, 3 runs (at most 128 atoms): from 79 s (1 face) to 7.8 min (13 faces) on 16 vCPUs (AMD EPYC), summing to 12 min.", "r²SCAN relaxation in a fixed cell, 6 runs (cell with vacuum): from 13 s (24 atoms, 16 k-points, 5 steps) to 37 s (72 atoms, 9 k-points, 7 steps) on 16 vCPUs (AMD EPYC), summing to 2.3 min.", "r²SCAN single point, 6 runs: from 9 s (12 atoms, 80 k-points) to 20 s (24 atoms, 16 k-points, cell with vacuum) on 4 vCPUs (AMD EPYC), summing to 70 s.", "r²SCAN single point, 6 runs (cell with vacuum): from 11 s (36 atoms, 16 k-points) to 24 s (72 atoms, 12 k-points) on 16 vCPUs (AMD EPYC), summing to 93 s.", "r²SCAN single point with band energies, 3 runs (cell with vacuum): from 25 s (36 atoms, 16 k-points, bands at 38 k-points) to 53 s (72 atoms, 12 k-points, bands at 20 k-points) on 16 vCPUs (AMD EPYC), summing to 1.9 min.", "r²SCAN single point with band energies, 2 runs (12 atoms, bands at 1 k-point): 6 s (32 k-points) and 6 s (4×4×4 k-mesh) on 4 vCPUs (Intel Xeon).", "HSE06 single point with band energies (12 atoms, 32 k-points, bands at 3 k-points): 10 s on 16 vCPUs (AMD EPYC).", "HSE06 single point, 3 runs (cell with vacuum): from 1.9 min (24 atoms, 9 k-points) to 7.1 min (48 atoms, 4 k-points) on 16 vCPUs (AMD EPYC), summing to 14 min.", "Together these used 8.5 vCPU-hours.", "These runs were for 3 cuts of its faces together."]}}